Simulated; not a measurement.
{"formula": "C12H11N5O", "space_group": "P2_1", "property": "refractive index and optical absorption", "method": {"name": "r²SCAN+rVV10 by independent particles, moved to HSE06's gap, without excitons, local fields, phonons or spin–orbit coupling", "program": "dft", "known_error": "In our tests on three crystals of molecules or rare-gas atoms the refractive index was 6 to 9% too high, partly because their relaxed cells are denser than the measured ones."}, "notes": ["Local fields, which are strong in a molecule or a molecular ion, would lower the index most along its bonds, and can halve the birefringence, though they hardly changed a carbonate's.", "The onsets rest on HSE06's gap, which is too narrow in such crystals, and leave out excitons, which lower a real edge and so take back much of that error, or reverse it. In our two tests, that gap lay 0.3 and 0.4 eV above the measured edge of absorption.", "Coordinates of k are in the reciprocal axes of the conventional cell.", "The remaining notes are on the crystal's structure and ground state.", "In a crystal of molecules, the gap in r²SCAN+rVV10 was typically 35 to 45% narrower than by G₀W₀ in our tests."], "structure": {"cell": {"a": 8.333, "b": 6.602, "c": 10.026, "beta": 91.38}, "sites": [["C", "2a", 0.0141, 0, 0.3076], ["C", "2a", 0.0614, 0.8046, 0.3444], ["C", "2a", 0.1054, 0.1653, 0.3512], ["C", "2a", 0.132, 0.5297, 0.7786], ["C", "2a", 0.1733, 0.0317, 0.0102], ["C", "2a", 0.1987, 0.7745, 0.4228], ["C", "2a", 0.243, 0.1354, 0.4298], ["C", "2a", 0.2899, 0.94, 0.4654], ["C", "2a", 0.317, 0.0163, 0.0874], ["C", "2a", 0.3731, 0.8256, 0.1249], ["C", "2a", 0.4748, 0.3149, 0.7993], ["C", "2a", 0.4767, 0.6845, 0.8098], ["H", "2a", -0.0087, 0.6761, 0.3089], ["H", "2a", 0.0694, 0.3171, 0.3215], ["H", "2a", 0.1423, 0.414, 0.8564], ["H", "2a", 0.1349, 0.6803, 0.8237], ["H", "2a", 0.182, 0.6446, 0.0694], ["H", "2a", 0.2352, 0.6226, 0.4508], ["H", "2a", 0.3139, 0.2644, 0.4632], ["H", "2a", 0.3096, 0.1704, 0.7079], ["H", "2a", 0.3503, 0.5175, 0.1271], ["H", "2a", 0.3975, 0.9172, 0.5267], ["H", "2a", 0.4135, 0.821, 0.7787], ["O", "2a", 0.2724, 0.5098, 0.6935], ["N", "2a", 0.0557, 0.0405, 0.9461], ["N", "2a", 0.2996, 0.6503, 0.0972], ["N", "2a", 0.3911, 0.1963, 0.1211], ["N", "2a", 0.4105, 0.5044, 0.7725], ["N", "2a", 0.4133, 0.1457, 0.7613]], "relaxed_in": "r²SCAN+rVV10", "starting_structure": "a measured one from the Crystallography Open Database"}, "values": {"refractive_index_at_long_wavelengths": 1.84, "electronic_permittivity": 3.37, "refractive_index_at_589_nm": 1.92, "refractive_index_at_589_nm_by_polarisation": {"at 32° from c": 1.53, "at 33° from a": 2.09, "along b": 2.09}, "birefringence_at_long_wavelengths": 0.493, "birefringence_at_589_nm": 0.567, "abbe_number": 11, "onset_of_direct_absorption_at_1_per_μm_eV": 3.4, "onset_above_band_gap_eV": 0.02, "onset_of_direct_absorption_at_10_per_μm_eV": 3.4, "direct_absorption_at_589_nm_per_μm": 0, "efficiency_of_an_ideal_solar_cell_0.5_μm_thick_by_direct_absorption_percent": 1.7}, "ground_state": {"method": "r²SCAN+rVV10", "program": "dft", "energy_above_hull_meV_per_atom": 294, "magnetic_order": "none"}, "notes_on_the_results": {"notes": ["Every transition is moved up by 0.72 eV, which makes the least direct gap 3.40 eV, as in HSE06. The band gap in HSE06 is 3.37 eV, and without phonons nothing is absorbed between the two.", "The transition across r²SCAN+rVV10's least direct gap, at a point near k = (0.5, 0.38, −0.5), is weak: its Kane energy 2|p|²/m is 0.83 eV, as a mean over polarisations. The first transition at that point whose mean Kane energy is 1 eV or more lies 1.55 eV higher. But absorption is strong just above that gap, so the transition across the least direct gap doesn't describe the edge.", "The polarisations' onsets lie close together: their spread, from where one reaches 1 per μm to where all do, is 0.03 eV.", "Up to 10 eV, the mean ε₂, smoothed by 0.1 eV, has 5 peaks, of which the lowest in energy and the most prominent are 4.0 at 3.5 eV, 4.8 at 5.9 eV, 3.9 at 6.7 eV and 2.2 at 9.1 eV.", "The remaining notes are on the crystal's structure and ground state.", "Its volume ends 6% smaller than in the measured structure from which it began. The calculation leaves out thermal and zero-point expansion."]}, "run_times": {"this_property": ["HSE06 single point with band energies (58 atoms, 24 k-points, bands at 6 k-points): 1.8 min on 32 vCPUs (Intel Xeon).", "r²SCAN+rVV10 single point with independent-particle optics (58 atoms, 36 k-points, 18-point k-mesh for the optics, 226 bands, k·p interpolation between the k-points): 86 s on 16 vCPUs (Intel Xeon).", "r²SCAN+rVV10 single point with independent-particle optics (58 atoms, 36 k-points, 1 k-point for the optics, 80 empty bands): 58 s on 16 vCPUs (Intel Xeon).", "Together these used 95 vCPU-minutes."]}}